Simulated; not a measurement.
{"formula": "C10H13N5O4", "space_group": "P2_1", "property": "relaxed structure and formation energy", "method": {"name": "r²SCAN+rVV10", "program": "dft", "known_error": "On molecular and organic crystals with hydrogen in our tests, none with a Hubbard U, it put 14 formation energies 0.1 eV per atom below their measured enthalpies, and made volumes 5% too small, on average. Its competing phases and elements may have used any of our builds. Put on one zero, their energies agreed within 0.13 meV per atom in nine of ten, but about one magnetic run in fifty ended in another state."}, "notes": ["The hull is built from a list of measured and predicted phases of these elements, in the same method. Most of those were relaxed by a learned potential and then loosely by DFT, which in a few left the potential's cell as it was.", "The formation energy leaves out zero-point energy, which matters with so much hydrogen, and in our tests those of compounds rich in N–H bonds lay 0.06 to 0.19 eV per atom below their measured enthalpies.", "The cohesive energy is relative to free atoms, and not to free molecules.", "An organic compound can lie far above the hull and still keep, since its bonds change only over high barriers.", "The groups are judged by their atoms' distances, and leave out bonds to metals.", "A label such as C1 counts that element's sites, in the structure's order.", "The formation energy is relative to graphite, H₂ molecules, O₂ molecules and N₂ molecules.", "Our list of phases has no other structure of this formula, so none was compared.", "In a crystal of molecules, the gap in r²SCAN+rVV10 was typically 35 to 45% narrower than by G₀W₀ in our tests."], "values": {"formation_energy_eV_per_atom": -0.288, "energy_above_hull_meV_per_atom": 232, "cohesive_energy_eV_per_atom": 4.75, "band_gap_eV": 3.83, "gap_is_direct": false, "least_direct_gap_eV": 3.85, "density_g_per_cm3": 1.56, "volume_Å3_per_atom": 8.9, "magnetic_order": "none", "covalent_groups_of_non_metals_per_formula_unit": {"C10H13N5O4": 1}, "dimensions_of_bonding": 0, "is_polar": true, "nearest_neighbours_Å": {"H–O": 0.99, "H–N": 1.04, "C–H": 1.08, "C–O": 1.22, "N–N": 1.31, "C–C": 1.35, "C–N": 1.35}, "neighbours": {"C1 and C9": "2 H at 1.09 to 1.10 Å (107 to 108° apart), 1 O at 1.42 Å and 1 C at 1.48 to 1.49 Å (O–C–C 109 to 111°)", "C2 and C5": "1 N at 1.35 to 1.36 Å and 2 C at 1.38 to 1.49 Å", "C3": "1 O at 1.22 Å and 2 N at 1.37 and 1.39 Å", "C4": "1 O at 1.24 Å, 1 N at 1.38 Å and 1 C at 1.44 Å", "C6": "2 H at 1.08 and 1.09 Å (110° apart) and 2 N at 1.44 and 1.46 Å (N–C–N 110°)", "C7": "3 H at 1.09 Å and 1 C at 1.49 Å", "C8": "1 H at 1.09 Å, 1 C at 1.35 Å and 1 N at 1.37 Å (C–C–N 123°)", "C10": "3 C (1 at 1.35, 1 at 1.44 and 1 at 1.49 Å)", "H1 and H6": "1 O at 0.99 Å, facing 1 O at 1.65 to 1.66 Å (O–H···O 169 to 170°)", "H2, H4, H5, H7, H8, H9, H10, H11, H12 and H13": "1 C at 1.08 to 1.10 Å", "H3": "1 N at 1.04 Å, facing 1 N at 1.80 Å (N–H···N 175°)", "O1 and O4": "1 H at 0.99 Å and 1 C at 1.42 Å", "O2 and O3": "1 C at 1.22 to 1.24 Å", "N1": "1 N at 1.31 Å and 1 C at 1.36 Å (N–N–C 110°)", "N2": "1 H at 1.04 Å and 2 C at 1.37 and 1.38 Å (C–N–C 127°)", "N3": "2 N at 1.31 and 1.34 Å (107° apart)", "N4": "1 N at 1.34 Å and 2 C at 1.35 and 1.46 Å", "N5": "3 C (1 at 1.37, 1 at 1.39 and 1 at 1.44 Å)"}, "lowest_mixture_of_other_formulas": [{"formula": "NH4CH2O2N", "space_group": "Ibam", "share_of_atoms": 0.688, "formation_energy_eV_per_atom": -0.731, "structure_is_from": "the Materials Project"}, {"formula": "C", "share_of_atoms": 0.234}, {"formula": "C3H6N6", "space_group": "P2_1/c", "share_of_atoms": 0.078, "formation_energy_eV_per_atom": -0.23}], "energy_above_that_mixture_meV_per_atom": 232}, "structure": {"cell": {"a": 4.394, "b": 11.339, "c": 11.431, "beta": 90.91}, "sites": [["C", "2a", 0.0354, 0, 0.4183], ["C", "2a", 0.1881, 0.9588, 0.3103], ["C", "2a", 0.3285, 0.7061, 0.9679], ["C", "2a", 0.3273, 0.78, 0.7661], ["C", "2a", 0.3657, 0.8605, 0.2921], ["C", "2a", 0.3407, 0.2965, 0.8873], ["C", "2a", 0.3541, 0.4558, 0.2895], ["C", "2a", 0.3483, 0.3684, 0.0885], ["C", "2a", 0.446, 0.7598, 0.3693], ["C", "2a", 0.4527, 0.3685, 0.2003], ["H", "2a", 0.0089, 0.1723, 0.397], ["H", "2a", 0.0995, 0.9425, 0.4913], ["H", "2a", 0.0728, 0.6405, 0.8313], ["H", "2a", 0.1149, 0.3358, 0.8852], ["H", "2a", 0.2128, 0.4958, 0.5926], ["H", "2a", 0.1859, 0.1825, 0.5743], ["H", "2a", 0.1784, 0.5137, 0.2532], ["H", "2a", 0.1871, 0.4337, 0.0562], ["H", "2a", 0.2651, 0.4107, 0.3661], ["H", "2a", 0.3045, 0.6841, 0.3436], ["H", "2a", 0.3874, 0.7823, 0.4594], ["H", "2a", 0.333, 0.2101, 0.8469], ["H", "2a", 0.4529, 1.0097, 0.6809], ["O", "2a", 0.1273, 0.1169, 0.4467], ["O", "2a", 0.2191, 0.6435, 0.0433], ["O", "2a", 0.2189, 0.7712, 0.6657], ["O", "2a", 0.2403, 0.2336, 0.6411], ["N", "2a", 0.1768, 0.0216, 0.2093], ["N", "2a", 0.2351, 0.7045, 0.8532], ["N", "2a", 0.339, 0.9693, 0.1297], ["N", "2a", 0.4518, 0.871, 0.1793], ["N", "2a", 0.4431, 0.2877, 0.0072]], "relaxed_in": "r²SCAN+rVV10", "before_relaxation": {"source": "a measured one from the Crystallography Open Database", "space_group": "P2_1", "cell": {"a": 4.516, "b": 11.618, "c": 11.481, "beta": 91.43}, "sites": [["C", "2a", 0.0245, 0, 0.4187], ["C", "2a", 0.1799, 0.9622, 0.3116], ["C", "2a", 0.32, 0.7137, 0.9704], ["C", "2a", 0.3202, 0.7806, 0.7675], ["C", "2a", 0.3483, 0.8655, 0.2926], ["C", "2a", 0.3622, 0.3059, 0.8856], ["C", "2a", 0.3685, 0.4524, 0.289], ["C", "2a", 0.3735, 0.3731, 0.0877], ["C", "2a", 0.4181, 0.7643, 0.3672], ["C", "2a", 0.4685, 0.3694, 0.1991], ["H", "2a", 0.048, 0.1577, 0.405], ["H", "2a", 0.091, 0.9518, 0.484], ["H", "2a", 0.098, 0.6546, 0.8343], ["H", "2a", 0.1653, 0.3387, 0.8842], ["H", "2a", 0.184, 0.4932, 0.5826], ["H", "2a", 0.2301, 0.1953, 0.578], ["H", "2a", 0.2317, 0.5116, 0.2643], ["H", "2a", 0.24, 0.4267, 0.06], ["H", "2a", 0.2746, 0.4036, 0.3462], ["H", "2a", 0.3157, 0.6973, 0.338], ["H", "2a", 0.3573, 0.7789, 0.4451], ["H", "2a", 0.3651, 0.2295, 0.8504], ["H", "2a", 0.4754, 0.9958, 0.6783], ["O", "2a", 0.113, 0.1118, 0.4528], ["O", "2a", 0.2169, 0.6519, 0.0451], ["O", "2a", 0.2197, 0.7682, 0.6676], ["O", "2a", 0.2753, 0.2412, 0.6375], ["N", "2a", 0.1748, 0.0265, 0.2127], ["N", "2a", 0.2292, 0.7097, 0.8557], ["N", "2a", 0.334, 0.9759, 0.1337], ["N", "2a", 0.4364, 0.8779, 0.1811], ["N", "2a", 0.4657, 0.2955, 0.0047]]}}, "measured": ["Measured at an unlisted temperature: a = 4.516 Å, b = 11.618 Å, c = 11.481 Å and β = 91.43° (Stash et al., Acta Crystallographica E, 2005; COD 2205967). The relaxed volume is 5.4% smaller. In the measured cell, the relaxed fractional coordinates put every atom but H within 0.17 Å of its measured place, and every H within 0.30 Å. A measured place of H is often rough, above all where it was found with X-rays, which hardly see H and put it too near the atom that it is bonded to."], "notes_on_the_results": {"notes": ["DFT reaches this structure both by itself and after a learned potential has taken the relaxation's first steps. No distortion of lower symmetry was looked for, except any that an order of spins or orbitals brings, so the crystal may be unstable against one.", "Its volume ends 5% smaller than in the measured structure from which it began. The calculation leaves out thermal and zero-point expansion.", "The strongest bonds, judged by their lengths, form separate C₁₀H₁₃O₄N₅ groups, and the shortest contact between those is H–O at 1.65 Å. Between atoms other than H it is O–O at 2.63 Å.", "No moments survive from a start with parallel spins.", "The band gap is indirect, from the zone-boundary point k = (0.5, 0, 0) to a point near k = (0.1, 0.06, 0.28). The least direct gap lies at a point near k = (0.14, 0, 0.03). Here k is in the reciprocal axes of the conventional cell."]}, "run_times": {"relaxation_and_ground_state": ["The learned potential PET-MAD, first guess at the structure, which DFT may not use (64 atoms): 39 s on 4 vCPUs (AMD EPYC).", "r²SCAN+rVV10 single point, 2 runs (64 atoms, 20 k-points, spin-polarised): 12 to 18 s each on 16 vCPUs (AMD EPYC).", "r²SCAN+rVV10 relaxation, 4 runs (64 atoms): from 32 s (12 k-points, 12 steps) to 96 s (20 k-points, 16 steps) on 16 vCPUs (Intel Xeon), summing to 3.6 min.", "r²SCAN+rVV10 single point with band energies, 3 runs (64 atoms, 20 k-points): from 20 s (bands at 27 k-points) to 66 s (bands at 70 k-points) on 16 vCPUs, summing to 1.9 min.", "Together these used 99 vCPU-minutes."]}}